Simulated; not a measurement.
{"formula": "CaMg30NbO32", "space_group": "P4/mmm", "property": "refractive index and optical absorption", "method": {"name": "r²SCAN by independent particles, moved to HSE06's gap, without excitons, local fields, phonons or spin–orbit coupling", "program": "dft", "known_error": "We have no test on magnets, and in our tests on 54 other crystals with direct gaps over 1.2 eV, it missed the refractive index measured below the gap by 3% on average."}, "notes": ["In a magnet one shift for all transitions is crude, and those within an ion's own shell, which colour many such crystals, are missing.", "The onsets share the error of HSE06's gap. In our one test on a magnet of a 4d or 5d metal HSE06's gap was about 2 eV wider than the measured one, and in 44 magnetic insulators of 3d metals it missed by 0.7 eV on average.", "The remaining notes are on the crystal's structure and ground state.", "r²SCAN can choose the wrong magnetic order, or give one to a crystal that really has none."], "caution": "Some of these results are doubtful; see the notes after them.", "structure": {"cell": {"a": 8.481, "c": 8.527}, "sites": [["Ca", "1a", 0, 0, 0], ["Mg", "1c", 0.5, 0.5, 0], ["Mg", "1d", 0.5, 0.5, 0.5], ["Mg", "2e", 0, 0.5, 0.5], ["Mg", "2f", 0, 0.5, 0], ["Mg", "4j", 0.2531, 0.2531, 0], ["Mg", "4k", 0.2521, 0.2521, 0.5], ["Mg", "8s", 0.2548, 0, 0.2506], ["Mg", "8t", 0.2505, 0.5, 0.2502], ["Nb", "1b", 0, 0, 0.5], ["O", "2g", 0, 0, 0.2494], ["O", "2h", 0.5, 0.5, 0.2502], ["O", "4i", 0, 0.5, 0.2507], ["O", "4l", 0.2638, 0, 0], ["O", "4m", 0.2632, 0, 0.5], ["O", "4n", 0.2526, 0.5, 0], ["O", "4o", 0.252, 0.5, 0.5], ["O", "8r", 0.2498, 0.2498, 0.2502]], "relaxed_in": "r²SCAN", "starting_structure": "a calculated one from the Materials Project"}, "values": {"refractive_index_at_long_wavelengths": 1.75, "electronic_permittivity": 3.05, "refractive_index_at_589_nm": 1.77, "refractive_index_at_589_nm_by_polarisation": {"across c": 1.76, "along c": 1.79}, "birefringence_at_long_wavelengths": 0.025, "birefringence_at_589_nm": 0.034, "abbe_number": null, "onset_of_direct_absorption_at_1_per_μm_eV": 3.1, "onset_above_band_gap_eV": 1.3, "onset_of_direct_absorption_at_10_per_μm_eV": 4.78, "direct_absorption_at_589_nm_per_μm": 0.0061, "efficiency_of_an_ideal_solar_cell_0.5_μm_thick_by_direct_absorption_percent": 0.7}, "ground_state": {"method": "r²SCAN", "program": "dft", "energy_above_hull_meV_per_atom": 69, "magnetic_order": "antiferromagnetic"}, "notes_on_the_results": {"notes": ["Every transition is moved up by 0.68 eV, which makes the least direct gap 1.82 eV, as in HSE06. That is also its band gap, to within 0.02 eV. The calculated cell, of 128 atoms, is nearly 64 copies of a smaller one, whose bands it folds together, so the least direct gap here may be an indirect gap of that smaller cell.", "The transition across r²SCAN's least direct gap is forbidden or nearly so: its Kane energy 2|p|²/m is under 0.01 eV. The first transition at that point whose mean Kane energy is 1 eV or more lies 2.96 eV higher.", "Direct absorption that is under 1 per μm, but can still matter in a thick piece, begins at the least direct gap of 1.82 eV.", "Some polarisation reaches 1 per μm at 3.09 eV, but from 3.21 to 4.50 eV none does, and only at 4.95 eV do they all. By axis, it is first reached at 4.95 eV across c and 3.09 eV along c. In between, the strongest absorption falls back to 0.04 per μm, at 3.46 eV.", "Up to 9 eV, the mean ε₂, smoothed by 0.1 eV, has peaks of 0.13 at 3.1 eV and 0.57 at 4.8 eV.", "Light of 589 nm lies above the direct gap, so the index there is the real part of a complex one, which we haven't tested and which can change fast with the wavelength. The mean index rises by 0.0174 from 656 to 486 nm, for an Abbe number of 44.2, which doesn't count, since the crystal absorbs at or near those wavelengths.", "Sunlight (AM1.5G) offers 19.5 mA/cm² above the band gap of 1.80 eV, of which a film 500 nm thick on a mirror, with no reflection at its front, absorbs 0.5. With only the radiative loss of a perfect absorber with that gap, a film's efficiency would be 0.7%.", "A weaker band lies below the main absorption, and the onset at 1 per μm may be either's.", "The remaining notes are on the crystal's structure and ground state.", "The spins lie 8.5 Å or more apart and hardly couple, so they would be paramagnetic at all but the lowest temperatures.", "Without a U, the gap in r²SCAN of a compound with moments on an open d shell can be several times too narrow."]}, "run_times": {"this_property": ["HSE06 single point (128 atoms, 4 k-points, spin-polarised): 2.1 min on 32 vCPUs (Intel Xeon).", "r²SCAN single point with independent-particle optics (128 atoms, 75 k-points, 836 bands, k·p interpolation between the k-points, spin-polarised): 26 min on 16 vCPUs (Intel Xeon).", "r²SCAN single point with independent-particle optics (128 atoms, 75 k-points, 1 k-point for the optics, 171 empty bands, spin-polarised): 3.9 min on 16 vCPUs (AMD EPYC).", "Together these used 9.0 vCPU-hours."]}}